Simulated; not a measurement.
{"formula": "Ba2MgSnS5", "space_group": "Cmc2_1", "property": "refractive index and optical absorption", "method": {"name": "r²SCAN+rVV10 by independent particles, moved to HSE06's gap, without excitons, local fields, phonons or spin–orbit coupling", "program": "dft", "known_error": "In our tests on 54 crystals with direct gaps over 1.2 eV, it missed the refractive index measured below the gap by 3% on average, while Abbe numbers were about a quarter too high, and absorption near the edge was often only half the measured."}, "notes": ["The onsets share the error of HSE06's gap. In our tests on 150 semiconductors to which it gave 1 to 4 eV, HSE06 missed the measured gap by 0.3 eV on average, and was up to about 1 eV too narrow in ionic ones."], "caution": "Some of these results are doubtful; see the notes after them.", "values": {"refractive_index_at_long_wavelengths": 2.33, "electronic_permittivity": 5.44, "refractive_index_at_589_nm": 2.48, "refractive_index_at_589_nm_by_polarisation": {"along a": 2.51, "along b": 2.32, "along c": 2.6}, "birefringence_at_long_wavelengths": 0.094, "birefringence_at_589_nm": 0.277, "abbe_number": null, "onset_of_direct_absorption_at_1_per_μm_eV": 1.49, "onset_above_band_gap_eV": 0.23, "onset_of_direct_absorption_at_10_per_μm_eV": 3.91, "direct_absorption_at_589_nm_per_μm": 2.7, "efficiency_of_an_ideal_solar_cell_0.5_μm_thick_by_direct_absorption_percent": 25.4}, "structure": {"cell": {"a": 3.997, "b": 18.593, "c": 12.55}, "sites": [["Ba", "4a", 0, 0.1267, 0], ["Ba", "4a", 0, 0.133, 0.3701], ["Mg", "4a", 0, 0.2245, 0.65], ["Sn", "4a", 0, 0.4377, 0.2373], ["S", "4a", 0, 0.0397, 0.6259], ["S", "4a", 0, 0.2941, 0.0266], ["S", "4a", 0, 0.3156, 0.2979], ["S", "4a", 0, 0.3535, 0.6817], ["S", "4a", 0, 0.4984, 0.4029]], "relaxed_in": "r²SCAN+rVV10", "starting_structure": "a calculated one from the Alexandria database"}, "ground_state": {"method": "r²SCAN+rVV10", "program": "dft", "energy_above_hull_meV_per_atom": 72, "magnetic_order": "none"}, "notes_on_the_results": {"notes": ["Every transition is moved up by 0.59 eV, which makes the least direct gap 1.26 eV, as in HSE06. That is also its band gap.", "The transition across r²SCAN+rVV10's least direct gap, at Γ, is weak: its Kane energy 2|p|²/m is 0.08 eV, as a mean over polarisations (0.24 along a, 0.00 along b and 0.00 along c). The first transition at that point whose mean Kane energy is 1 eV or more lies 1.65 eV higher.", "Some polarisation reaches 1 per μm at 1.38 eV, and at 2.00 eV all of them do, a spread of 0.62 eV. By axis, it is first reached at 2.00 eV along a, 1.48 eV along b and 1.38 eV along c.", "Up to 8 eV, the mean ε₂, smoothed by 0.1 eV, has peaks of 1.3 at 3.1 eV and 8.6 at 7.6 eV.", "Light of 589 nm lies above the direct gap, so the index there is the real part of a complex one, which we haven't tested and which can change fast with the wavelength. The mean index rises by 0.0206 from 656 to 486 nm, for an Abbe number of 71.6, which doesn't count, since the crystal absorbs at or near those wavelengths.", "Sunlight (AM1.5G) offers 37.2 mA/cm² above the band gap of 1.26 eV, of which a film 500 nm thick on a mirror, with no reflection at its front, absorbs 28.9. With only the radiative loss of a perfect absorber with that gap, a film's efficiency would be 25.4%.", "The remaining notes are on the crystal's structure and ground state.", "At its size, the gap in r²SCAN+rVV10 is typically 20 to 40% too narrow, by our tests, and can be under half the real one."]}, "run_times": {"this_property": ["HSE06 single point with band energies (18 atoms, 60 k-points, bands at 3 k-points): 36 s on 32 vCPUs (AMD EPYC).", "r²SCAN+rVV10 single point with independent-particle optics (18 atoms, 80 k-points, 179 bands, k·p interpolation between the k-points): 49 s on 16 vCPUs (AMD EPYC).", "r²SCAN+rVV10 single point with independent-particle optics (18 atoms, 80 k-points, 1 k-point for the optics, 48 empty bands): 30 s on 16 vCPUs (AMD EPYC).", "Together these used 40 vCPU-minutes."]}}